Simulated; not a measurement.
{"formula": "La3Rh4In7", "space_group": "C2/m", "property": "Bader charges", "method": {"name": "r²SCAN, with Bader's analysis of the density", "program": "our DFT code", "known_error": "In our tests on over 100 crystals, our DFT code's and VASP's mean charges of an element differed by 0.01 e in the median, and by about 0.3 e at most, in perchlorates, where our DFT code's match a calculation with all the electrons."}, "notes": ["Sites are numbered by element in the order of the structure's list, and are given only where an element's atoms differ by 0.05 e or more.", "A Bader charge is not an oxidation state: in a salt it's usually smaller, and in an alloy it also counts how the atoms share the space.", "Our own script averages the atoms' charges, and gives any maximum of the density on a bond between two like atoms of a non-metal or metalloid to those atoms.", "Electrons between the atoms, as in an electride, count as an atom's unless the density has a maximum there."], "values": {"mean_charges_e": {"La": 1.48, "Rh": -1.16, "In": 0.03}, "charges_of_unlike_sites_e": {"La1": 1.56, "La2": 1.44, "Rh1": -1.11, "Rh2": -1.21, "In1": -0.23, "In2": 0.09, "In3": 0.08, "In4": 0.05}, "mean_basin_volumes_Å3": {"La": 22.7, "Rh": 23.8, "In": 22.0}}, "structure": {"cell": {"a": 16.508, "b": 4.506, "c": 10.056, "beta": 121.94}, "sites": [["La", "2a", 0, 0, 0], ["La", "4i", 0.3082, 0, 0.2955], ["Rh", "4i", 0.1108, 0, 0.8385], ["Rh", "4i", 0.3317, 0, 0.7177], ["In", "2c", 0, 0, 0.5], ["In", "4i", 0.1616, 0, 0.4283], ["In", "4i", 0.3167, 0, 0.9727], ["In", "4i", 0.4925, 0, 0.7141]], "relaxed_in": "r²SCAN", "starting_structure": "a calculated one from the Alexandria database"}, "ground_state": {"method": "r²SCAN", "program": "our DFT code", "energy_above_hull_meV_per_atom": 58, "magnetic_order": "none"}, "run_times": {"this_property": ["Our DFT code, r²SCAN single point with Bader charges (14 atoms, 288 k-points): 24 s on 16 vCPUs (AMD EPYC)."]}}